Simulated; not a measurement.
{"formula": "NbV5(PO4)6", "space_group": "P1", "property": "electric field gradients and quadrupole couplings", "method": {"name": "r²SCAN+U (U = 1 eV on V)", "program": "dft", "known_error": "In our tests on 74 crystals, none a known magnet or with a U, 83 quadrupole couplings lay typically 10% from the measured ones, but small ones can be far off, and in four salts with nearly degenerate d orbitals Fe's Mössbauer splittings were mostly 1.6 to 3 times too large."}, "notes": ["The gradients are for atoms at rest. Vzz is the tensor's principal value of largest size. A coupling is the size of eQVzz/h, for the isotope's tabulated quadrupole moment Q (Stone, IAEA, INDC(NDS)-0833, 2021). A site's number counts its element's sites in the structure's order.", "The gradients are those of the magnetic state, whose order, uneven filling of the orbitals or slight distortion can give a site a gradient or an asymmetry that the structure's symmetry forbids. Where it makes a site's atoms differ, the largest is given. An NQR line leaves out the hyperfine field of that order, which would split it.", "The remaining notes are on the crystal's structure and ground state.", "In our tests on oxides, the gap in r²SCAN with a U missed measured ones by 0.5 eV on average, and was about as often too wide as too narrow.", "r²SCAN+U can choose the wrong magnetic order, or give one to a crystal that really has none.", "With a U, an order of the d orbitals can distort a crystal far more than it really does."], "caution": "Some of these results are doubtful; see the notes after them.", "values": {"sites": {"Nb": {"Vzz_1e21_V_per_m2": -1.7, "asymmetry": 0.6, "Vzz_axis": "at 49° to its shortest bond (to O)", "isotope": "93Nb", "quadrupole_coupling_size_MHz": 13.1, "highest_NQR_line_MHz": 2.13}, "V1": {"Vzz_1e21_V_per_m2": -0.96, "asymmetry": 0.71, "isotope": "51V", "quadrupole_coupling_size_MHz": 1.2, "highest_NQR_line_MHz": 0.244}, "V2": {"Vzz_1e21_V_per_m2": -7.12, "asymmetry": 0.94, "isotope": "51V", "quadrupole_coupling_size_MHz": 8.95, "highest_NQR_line_MHz": 1.74}, "V3": {"Vzz_1e21_V_per_m2": -7.11, "asymmetry": 0.91, "isotope": "51V", "quadrupole_coupling_size_MHz": 8.94, "highest_NQR_line_MHz": 1.74}, "V4": {"Vzz_1e21_V_per_m2": -1.03, "asymmetry": 0.42, "isotope": "51V", "quadrupole_coupling_size_MHz": 1.29, "highest_NQR_line_MHz": 0.272}, "V5": {"Vzz_1e21_V_per_m2": -6.85, "asymmetry": 0.96, "isotope": "51V", "quadrupole_coupling_size_MHz": 8.62, "highest_NQR_line_MHz": 1.66}, "P1": {"Vzz_1e21_V_per_m2": 3.02, "asymmetry": 0.34}, "P2": {"Vzz_1e21_V_per_m2": 3.65, "asymmetry": 0.44}, "P3": {"Vzz_1e21_V_per_m2": 3.29, "asymmetry": 0.26}, "P4": {"Vzz_1e21_V_per_m2": 3.66, "asymmetry": 0.65}, "P5": {"Vzz_1e21_V_per_m2": 3.3, "asymmetry": 0.54}, "P6": {"Vzz_1e21_V_per_m2": 3.62, "asymmetry": 0.6}, "O1": {"Vzz_1e21_V_per_m2": 9.75, "asymmetry": 0.08, "isotope": "17O", "quadrupole_coupling_size_MHz": 6.04, "highest_NQR_line_MHz": 1.81}, "O2": {"Vzz_1e21_V_per_m2": 9.53, "asymmetry": 0.58, "isotope": "17O", "quadrupole_coupling_size_MHz": 5.9, "highest_NQR_line_MHz": 1.67}, "O3": {"Vzz_1e21_V_per_m2": 9.39, "asymmetry": 0.52, "isotope": "17O", "quadrupole_coupling_size_MHz": 5.81, "highest_NQR_line_MHz": 1.66}, "O4": {"Vzz_1e21_V_per_m2": 9.18, "asymmetry": 0.09, "isotope": "17O", "quadrupole_coupling_size_MHz": 5.68, "highest_NQR_line_MHz": 1.7}, "O5": {"Vzz_1e21_V_per_m2": 9.58, "asymmetry": 0.1, "isotope": "17O", "quadrupole_coupling_size_MHz": 5.93, "highest_NQR_line_MHz": 1.77}, "O6": {"Vzz_1e21_V_per_m2": 9.71, "asymmetry": 0.65, "isotope": "17O", "quadrupole_coupling_size_MHz": 6.01, "highest_NQR_line_MHz": 1.68}, "O7": {"Vzz_1e21_V_per_m2": 9.39, "asymmetry": 0.49, "isotope": "17O", "quadrupole_coupling_size_MHz": 5.81, "highest_NQR_line_MHz": 1.67}, "O8": {"Vzz_1e21_V_per_m2": 9.88, "asymmetry": 0.17, "isotope": "17O", "quadrupole_coupling_size_MHz": 6.11, "highest_NQR_line_MHz": 1.82}, "O9": {"Vzz_1e21_V_per_m2": 9.83, "asymmetry": 0.15, "isotope": "17O", "quadrupole_coupling_size_MHz": 6.09, "highest_NQR_line_MHz": 1.82}, "O10": {"Vzz_1e21_V_per_m2": 9.64, "asymmetry": 0.64, "isotope": "17O", "quadrupole_coupling_size_MHz": 5.97, "highest_NQR_line_MHz": 1.68}, "O11": {"Vzz_1e21_V_per_m2": 9.58, "asymmetry": 0.63, "isotope": "17O", "quadrupole_coupling_size_MHz": 5.93, "highest_NQR_line_MHz": 1.67}, "O12": {"Vzz_1e21_V_per_m2": 9.84, "asymmetry": 0.07, "isotope": "17O", "quadrupole_coupling_size_MHz": 6.09, "highest_NQR_line_MHz": 1.83}, "O13": {"Vzz_1e21_V_per_m2": 9.71, "asymmetry": 0.17, "isotope": "17O", "quadrupole_coupling_size_MHz": 6.01, "highest_NQR_line_MHz": 1.79}, "O14": {"Vzz_1e21_V_per_m2": 9.63, "asymmetry": 0.5, "isotope": "17O", "quadrupole_coupling_size_MHz": 5.96, "highest_NQR_line_MHz": 1.71}, "O15": {"Vzz_1e21_V_per_m2": 9.44, "asymmetry": 0.57, "isotope": "17O", "quadrupole_coupling_size_MHz": 5.84, "highest_NQR_line_MHz": 1.66}, "O16": {"Vzz_1e21_V_per_m2": 9.97, "asymmetry": 0.22, "isotope": "17O", "quadrupole_coupling_size_MHz": 6.17, "highest_NQR_line_MHz": 1.83}, "O17": {"Vzz_1e21_V_per_m2": 10.0, "asymmetry": 0.15, "isotope": "17O", "quadrupole_coupling_size_MHz": 6.2, "highest_NQR_line_MHz": 1.85}, "O18": {"Vzz_1e21_V_per_m2": 9.59, "asymmetry": 0.46, "isotope": "17O", "quadrupole_coupling_size_MHz": 5.94, "highest_NQR_line_MHz": 1.71}, "O19": {"Vzz_1e21_V_per_m2": 9.58, "asymmetry": 0.6, "isotope": "17O", "quadrupole_coupling_size_MHz": 5.93, "highest_NQR_line_MHz": 1.68}, "O20": {"Vzz_1e21_V_per_m2": 9.2, "asymmetry": 0.11, "isotope": "17O", "quadrupole_coupling_size_MHz": 5.69, "highest_NQR_line_MHz": 1.7}, "O21": {"Vzz_1e21_V_per_m2": 9.9, "asymmetry": 0.11, "isotope": "17O", "quadrupole_coupling_size_MHz": 6.13, "highest_NQR_line_MHz": 1.83}, "O22": {"Vzz_1e21_V_per_m2": 9.35, "asymmetry": 0.5, "isotope": "17O", "quadrupole_coupling_size_MHz": 5.79, "highest_NQR_line_MHz": 1.66}, "O23": {"Vzz_1e21_V_per_m2": 9.78, "asymmetry": 0.53, "isotope": "17O", "quadrupole_coupling_size_MHz": 6.06, "highest_NQR_line_MHz": 1.73}, "O24": {"Vzz_1e21_V_per_m2": 9.24, "asymmetry": 0.07, "isotope": "17O", "quadrupole_coupling_size_MHz": 5.72, "highest_NQR_line_MHz": 1.72}}}, "structure": {"cell": {"a": 8.506, "b": 8.519, "c": 8.565, "alpha": 60.5, "beta": 60.68, "gamma": 60.69}, "sites": [["Nb", "1a", 0, 0, 0], ["V", "1a", 0.1444, 0.1447, 0.1454], ["V", "1a", 0.2839, 0.2876, 0.2855], ["V", "1a", 0.5007, 0.5034, 0.5041], ["V", "1a", 0.6437, 0.6443, 0.645], ["V", "1a", 0.7849, 0.7817, 0.785], ["P", "1a", 0.1023, 0.6807, 0.3968], ["P", "1a", 0.1865, 0.5944, 0.8907], ["P", "1a", 0.3977, 0.1036, 0.6822], ["P", "1a", 0.5931, 0.8906, 0.1877], ["P", "1a", 0.6807, 0.3965, 0.1041], ["P", "1a", 0.8901, 0.1865, 0.5951], ["O", "1a", 0.0304, 0.6409, 0.8234], ["O", "1a", 0.0523, 0.2046, 0.4032], ["O", "1a", 0.0811, 0.8826, 0.2336], ["O", "1a", 0.1333, 0.7571, 0.963], ["O", "1a", 0.1442, 0.533, 0.3202], ["O", "1a", 0.2005, 0.4022, 0.0517], ["O", "1a", 0.2347, 0.0792, 0.8842], ["O", "1a", 0.2588, 0.6492, 0.4557], ["O", "1a", 0.3234, 0.1468, 0.5339], ["O", "1a", 0.3805, 0.5928, 0.7354], ["O", "1a", 0.4004, 0.0526, 0.2064], ["O", "1a", 0.455, 0.2598, 0.6552], ["O", "1a", 0.5309, 0.3244, 0.1415], ["O", "1a", 0.555, 0.9061, 0.7005], ["O", "1a", 0.5893, 0.7329, 0.3823], ["O", "1a", 0.6378, 0.828, 0.0314], ["O", "1a", 0.6516, 0.451, 0.2605], ["O", "1a", 0.6998, 0.5539, 0.9066], ["O", "1a", 0.7332, 0.3809, 0.5918], ["O", "1a", 0.7566, 0.9616, 0.1375], ["O", "1a", 0.8278, 0.0286, 0.6381], ["O", "1a", 0.8835, 0.2338, 0.0784], ["O", "1a", 0.9061, 0.6969, 0.5525], ["O", "1a", 0.9615, 0.1341, 0.7581]], "relaxed_in": "r²SCAN+U (U = 1 eV on V)", "starting_structure": "a calculated one from the Materials Project"}, "ground_state": {"method": "r²SCAN+U", "program": "dft", "energy_above_hull_meV_per_atom": 20, "magnetic_order": "ferrimagnetic", "kind_of_order_is_decided_in_this_method": false}, "notes_on_the_results": {"notes": ["By Löwdin's projections, Nb's d orbitals hold 2.93 electrons, and dxy + dx²−y² − (dxz + dyz)/2 − dz² is −0.01, with z along the axis of Vzz. These counts move charge from anions to cations, so they compare only between sites with like neighbours, and to about 0.03 electron. A positive imbalance makes Vzz more positive, but uneven p orbitals, which aren't counted, often outweigh it.", "Where the asymmetry is near 1, Vzz's sign and axis say little.", "The remaining notes are on the crystal's structure and ground state.", "The crystal's structure is within 0.1 Å of space group R3.", "The crystal's relaxation began in space group R3 with 36 atoms in the primitive cell, and didn't keep that symmetry.", "The magnetic order is undecided, since the lowest states are too close to rank with confidence.", "The electrons with a U may settle in several states, and this is the lowest that a search found in this cell."]}, "run_times": {"this_property": ["r²SCAN+U single point with electric field gradients (36 atoms, 120 k-points, spin-polarised): 3.0 min on 16 vCPUs (AMD EPYC).", "r²SCAN+U single point (36 atoms, 120 k-points, spin-polarised): 4.5 min on 16 vCPUs (AMD EPYC).", "Together these used 2.0 vCPU-hours."]}}